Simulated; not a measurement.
{"case": "Bi in place of Si at the interface of Y₃Si₅(0001) on Si(111)", "method": "The results below are calculated by density functional theory, and not measured. Each follows the name of its functional. The learned potential PET-MAD relaxed 162 starting structures. From its lowest, undistorted sites and displacements of the best, r²SCAN in our DFT code (PAW, 500 eV, Gaussian smearing of 0.1 eV) relaxed 18 to 0.02 eV/Å on a shifted 3×2 k-mesh, and gave the listed sites' values on 6×4. The slab has a dipole correction. Its two ends are held, at the distance that PET-MAD's relaxation or else the clean cell gave, unless r²SCAN's stress across it was over 0.3 GPa and so reset that. HSE06, also in our DFT code, ran on the whole cell at r²SCAN's structures. Its value is its difference from r²SCAN on 4×3, added to r²SCAN's. Taking that on 3×2 instead moves the energies and shifts that are given by up to 0.04 eV. For 4 of HSE06's sites our DFT code warned that a state with a gap or unpaired electrons might lie lower, which wasn't pursued. Band edges are the bulk crystal's in the same functional, placed in the cell by the potential at its atoms. For the lower density, only each region's lowest site, and any undistorted rival of a distorted one, were relaxed again by r²SCAN in a wider cell, with spin where they had it and values on 3×3. The meshes leave a change of under about 0.03 eV between the densities unresolved. A site has spin only where a moment is given. Nothing has spin–orbit coupling.", "check_against_measurements": "This method failed its check against measurements: r²SCAN missed 14 segregation and partition energies at silicides and germanides by 0.46 eV (root mean square), against 0.28 eV for guessing zero, though nearly all of those rest on one study each and about half weren't at equilibrium. Its shifts at the lowest site missed 22 measured changes in the effective barrier, mostly at unknown densities of dopant, by 0.26 eV, against 0.29 eV for guessing no change, and had the right sign for only 11 of the 15 that were 0.1 eV or more. No measurement tested the segregation energy from the semiconductor's interior, which site is lowest, the barriers themselves, or any value in HSE06 or at the lower density.", "numerical_checks": "In 24 cases at contacts, r²SCAN single points in VASP came within 0.08 eV of our DFT code's for one segregation energy each and any shift, and a finer k-mesh moved those by up to 0.04 eV. A longer search found no lower site for that energy but for a form of Se in Si that only a dense sheet can take. A slab thinner by a fifth moved four dopants' energies at one contact by up to 0.07 eV from the semiconductor's interior and 0.13 eV from the metal's.", "limits": "This is one ordered interface at 0 K, with one dopant atom in each cell. It has no steps, dislocations, vacancies, clusters or second phases, which can dominate a real sample, and nothing tests whether so much of the dopant would dissolve.", "interface": "Calculated figures here are r²SCAN's, unless another method is named. Y₃Si₅ (AlB₂ type with ordered vacancies, space group P-62m, with a = 6.64 and c = 4.16 Å before straining) is laid with its (0001) face on Si(111), and its [−1 0 1 0] direction along the semiconductor's [1 0 −1]. The semiconductor has r²SCAN's own lattice, and the contact is strained to fit it, by +0.4% both along that direction and across it. This orientation was picked because it fits a small cell, and needn't be the one in which a real film grows. The Si ends in a plane of 6 Si. The next plane has 6 Y, and the one over it 10 Si. The bonds from the semiconductor to the contact, up to 1.2 times the sum of the covalent radii, are 24 Si–Y of 3.02 to 3.09 Å. The slab has 29 Å of the semiconductor under 14 Å of the contact. The contact's far face is held on the strained crystal's sites, and is bare. Hydrogen closes every bond of the semiconductor's far face. The learned potential PET-MAD searched over where each crystal ends and how the two lie, with single atoms of Y and Si added or removed, and r²SCAN relaxed 4 of its lowest structures. The lowest of those was taken. Short anneals with that potential then found no lower arrangement of the same atoms. The search may have missed a lower structure, and kept only abrupt ones, so any mixing or further reaction of the two crystals is left out. The structure wasn't compared with a measured one.", "definitions": "The segregation energy is that of the cell with Bi on the lowest site found at the interface, less that with it on the lowest found in one side's interior, both in place of Si. It is negative where the dopant prefers the interface, which reaches from about 4.5 Å under the boundary to 4.1 Å over it. The boundary is the height at which Si, below, meets Y₃Si₅. The energies in sites count from that lowest site at the interface. Every cell is neutral and has one dopant, so in an interior too the dopants form a sheet. Its carriers can pass to the other side, 1 to 2 nm away, so that reference isn't a bulk crystal's at a set Fermi level. The shift is the doped cell's barrier for electrons less the clean cell's, from the electrostatic potential at the deep atoms of each side, so that it includes any band bending in the first 1 to 2 nm. The barrier for holes changes by as much the other way. A barrier lies between the Fermi level and a band edge of bulk Si, and is negative where the Fermi level is in that band. Bi was also tried in place of Y or as an interstitial, with DFT only where the potential put that near the lowest. Sites that replace different atoms are compared at the chemical potentials that the crystals Si and Y₃Si₅ set.", "warnings": ["Some of these results are doubtful; see the notes after them."], "dopant_density_in_1e14_per_cm2": 1.3, "segregation_energy_eV": {"from the interior of Si": {"r2SCAN": -0.71, "HSE06": -0.79}, "from the interior of Y₃Si₅": {"r2SCAN": 0.54, "HSE06": 0.58}}, "electron_barrier_shift_eV": {"r2SCAN": -0.07, "HSE06": -0.12}, "lowest_site_at_the_interface": {"relaxed_in": "r2SCAN", "place": "the first atomic layer of Si", "sort": "in place of Si", "height_over_the_boundary_A": -1.1, "neighbours": "3 Si at 2.67 to 2.69 Å and 3 Y at 3.21 Å", "replaces_atom": 106}, "partition_energy_eV": {"inside Y₃Si₅ less inside Si": {"r2SCAN": -1.25, "HSE06": -1.38}}, "barriers_eV": {"r2SCAN": {"clean": {"for electrons": 0.1, "for holes": 0.68}, "doped": {"for electrons": 0.03, "for holes": 0.75}}, "HSE06": {"clean": {"for electrons": 0.19, "for holes": 0.96}, "doped": {"for electrons": 0.07, "for holes": 1.08}}}, "at_a_lower_density_in_r2SCAN": {"dopant_density_in_1e14_per_cm2": 0.65, "segregation_energy_eV": {"from the interior of Si": -0.7, "from the interior of Y₃Si₅": 0.34}, "electron_barrier_shift_eV": -0.04, "neighbours_at_the_interface": "3 Si at 2.67 to 2.69 Å and 3 Y at 3.19 to 3.22 Å"}, "sites": [{"relaxed_in": "r2SCAN", "place": "the interior of Si", "sort": "in place of Si", "height_over_the_boundary_A": -14.5, "neighbours": "4 Si at 2.63 to 2.64 Å", "replaces_atom": 52, "counts_as_the_interface": false, "energy_eV": {"r2SCAN": 0.71, "HSE06": 0.79}, "raises_the_upper_ends_levels_against_the_lowers_by_eV": {"r2SCAN": 0.13}}, {"relaxed_in": "r2SCAN", "place": "the sixth atomic layer of Si", "sort": "in place of Si", "height_over_the_boundary_A": -8.2, "neighbours": "4 Si at 2.63 to 2.64 Å", "replaces_atom": 56, "counts_as_the_interface": false, "energy_eV": {"r2SCAN": 0.69}}, {"relaxed_in": "r2SCAN", "place": "the third atomic layer of Si", "sort": "in place of Si", "height_over_the_boundary_A": -4.3, "neighbours": "4 Si at 2.61 to 2.63 Å", "replaces_atom": 104, "counts_as_the_interface": true, "energy_eV": {"r2SCAN": 0.71, "HSE06": 0.76}, "electron_barrier_shift_eV": {"r2SCAN": -0.08, "HSE06": -0.16}}, {"relaxed_in": "r2SCAN", "place": "the second atomic layer of Si", "sort": "in place of Si", "height_over_the_boundary_A": -2.1, "neighbours": "4 Si at 2.63 to 2.72 Å and 1 Y at 3.19 Å", "replaces_atom": 105, "counts_as_the_interface": true, "energy_eV": {"r2SCAN": 0.46}, "electron_barrier_shift_eV": {"r2SCAN": -0.06}}, {"relaxed_in": "r2SCAN", "place": "the first atomic layer of Si", "sort": "in place of Si", "height_over_the_boundary_A": -1.1, "neighbours": "3 Si at 2.67 to 2.69 Å and 3 Y at 3.21 Å", "replaces_atom": 106, "counts_as_the_interface": true, "energy_eV": {"r2SCAN": 0.0, "HSE06": 0.0}, "electron_barrier_shift_eV": {"r2SCAN": -0.07, "HSE06": -0.12}}, {"relaxed_in": "r2SCAN", "place": "the interface", "sort": "as an interstitial", "height_over_the_boundary_A": -1.1, "neighbours": "3 Si at 2.67 to 2.68 Å and 3 Y at 3.22 to 3.26 Å", "largest_move_of_another_atom_A": 4.4, "counts_as_the_interface": true, "energy_eV": {"r2SCAN": 0.22}, "electron_barrier_shift_eV": {"r2SCAN": -0.13}}, {"relaxed_in": "r2SCAN", "place": "the second atomic layer of Y₃Si₅", "sort": "in place of Si", "height_over_the_boundary_A": 3.1, "neighbours": "4 Si at 2.86 to 2.92 Å and 5 Y at 2.99 to 3.83 Å", "replaces_atom": 118, "moved_off_that_site_A": 0.7, "counts_as_the_interface": true, "energy_eV": {"r2SCAN": 0.09, "HSE06": 0.07}, "electron_barrier_shift_eV": {"r2SCAN": -0.04, "HSE06": -0.05}}, {"relaxed_in": "r2SCAN", "place": "the interior of Y₃Si₅", "sort": "in place of Si", "height_over_the_boundary_A": 7.2, "neighbours": "1 Si at 2.64 Å and 6 Y at 3.00 to 3.21 Å", "replaces_atom": 152, "largest_move_of_another_atom_A": 1.6, "counts_as_the_interface": false, "energy_eV": {"r2SCAN": -0.54, "HSE06": -0.58}}], "change_in_an_electrons_potential_energy": {"about": "In r²SCAN, with the dopant on that lowest site: the median over the other atoms in slices of 4 Å, against the deep atoms of Si.", "height_over_the_boundary_A": [-30, -27, -22, -17, -14, -10, -6, -2, 2, 6, 11, 15], "eV": [0.0, 0.0, 0.0, 0.0, -0.01, -0.02, -0.06, -0.02, 0.06, 0.07, 0.07, 0.06]}, "structures": {"about": "Cartesian positions in Å, both relaxed in r²SCAN. The doped one has the lowest site at the interface, and began from PET-MAD's relaxed structure. Atoms count from 1.", "cell": [[0.0, 6.6678, 0.0], [-11.5489, 0.0, 0.0], [0.0, 0.0, 60.2262]], "boundary_z": 38.19, "held_atoms": [1, 2, 8, 9, 15, 16, 22, 23, 29, 30, 36, 37, 43, 44, 45, 46, 47, 48, 162, 163, 164, 165, 166, 167, 168, 169, 183, 184, 185, 186, 187, 188, 189, 190], "clean": ["Si -1.926 3.339 7.995", "Si -0.001 4.450 8.755", "Si 0.000 4.450 11.110", "Si -9.624 5.561 11.897", "Si -9.623 5.561 14.254", "Si -7.699 0.004 15.040", "Si -7.698 0.004 17.397", "Si -3.851 0.005 7.995", "Si -1.926 1.116 8.755", "Si -1.925 1.116 11.110", "Si 0.000 2.227 11.897", "Si 0.001 2.227 14.254", "Si -9.623 3.338 15.040", "Si -9.623 3.338 17.397", "Si -9.625 3.339 7.995", "Si -7.700 4.450 8.755", "Si -7.699 4.450 11.110", "Si -5.774 5.561 11.897", "Si -5.774 5.561 14.254", "Si -3.849 0.004 15.040", "Si -3.848 0.004 17.397", "Si -0.001 0.005 7.995", "Si -9.625 1.116 8.755", "Si -9.624 1.116 11.110", "Si -7.699 2.227 11.897", "Si -7.699 2.227 14.254", "Si -5.774 3.338 15.040", "Si -5.773 3.338 17.397", "Si -5.775 3.339 7.995", "Si -3.850 4.450 8.755", "Si -3.850 4.450 11.110", "Si -1.925 5.561 11.897", "Si -1.924 5.561 14.254", "Si 0.001 0.004 15.040", "Si 0.001 0.004 17.397", "Si -7.700 0.005 7.995", "Si -5.776 1.116 8.755", "Si -5.775 1.116 11.110", "Si -3.850 2.227 11.897", "Si -3.849 2.227 14.254", "Si -1.924 3.338 15.040", "Si -1.923 3.338 17.397", "H -1.925 3.338 6.500", "H -3.851 0.006 6.500", "H -9.625 3.338 6.500", "H -0.001 0.005 6.500", "H -5.775 3.339 6.500", "H -7.701 0.005 6.500", "Si -5.773 1.115 18.184", "Si -5.772 1.115 20.541", "Si -3.848 2.226 21.327", "Si -3.847 2.226 23.685", "Si -1.922 3.337 24.471", "Si -1.921 3.337 26.828", "Si 0.004 4.448 27.614", "Si -11.545 4.448 29.972", "Si -9.620 5.558 30.758", "Si -7.698 4.449 18.184", "Si -7.697 4.449 20.541", "Si -5.772 5.560 21.327", "Si -5.772 5.560 23.685", "Si -3.847 0.003 24.471", "Si -3.846 0.003 26.829", "Si -1.921 1.114 27.614", "Si -1.921 1.114 29.972", "Si 0.004 2.225 30.758", "Si -1.923 1.115 18.184", "Si -1.923 1.115 20.541", "Si 0.002 2.226 21.327", "Si 0.003 2.226 23.685", "Si -9.621 3.337 24.471", "Si -9.621 3.337 26.829", "Si -7.696 4.448 27.614", "Si -7.695 4.448 29.972", "Si -5.770 5.558 30.758", "Si -3.848 4.449 18.184", "Si -3.848 4.449 20.541", "Si -1.923 5.560 21.327", "Si -1.922 5.560 23.685", "Si 0.003 0.003 24.471", "Si 0.003 0.003 26.829", "Si -9.621 1.114 27.614", "Si -9.620 1.114 29.972", "Si -7.695 2.225 30.756", "Si -9.623 1.115 18.184", "Si -9.622 1.115 20.541", "Si -7.697 2.226 21.327", "Si -7.697 2.226 23.685", "Si -5.772 3.337 24.471", "Si -5.771 3.337 26.829", "Si -3.846 4.448 27.614", "Si -3.846 4.447 29.972", "Si -1.921 5.559 30.756", "Si 0.001 4.449 18.184", "Si 0.002 4.449 20.541", "Si -9.622 5.560 21.327", "Si -9.621 5.560 23.685", "Si -7.696 0.003 24.471", "Si -7.696 0.003 26.828", "Si -5.771 1.114 27.614", "Si -5.770 1.114 29.972", "Si -3.846 2.225 30.758", "Si -5.770 5.557 33.117", "Si -3.844 6.668 33.892", "Si -3.843 6.671 36.235", "Si -1.920 1.111 37.129", "Si -1.920 5.558 33.113", "Si 0.004 6.668 33.892", "Si -11.545 6.671 36.235", "Si -9.614 1.116 37.134", "Si -3.845 2.224 33.117", "Si -1.920 3.336 33.891", "Si -1.920 3.338 36.233", "Si 0.000 4.450 37.134", "Y -11.506 0.024 39.259", "Y -3.881 0.023 39.259", "Y -1.919 3.292 39.259", "Si -9.343 1.272 41.312", "Si -6.043 1.271 41.312", "Si -1.919 0.796 41.310", "Si -3.844 2.220 41.227", "Si -11.543 2.221 41.227", "Y -11.438 0.060 43.353", "Y -3.948 0.059 43.353", "Y -1.919 3.213 43.356", "Si -11.544 2.224 33.117", "Si -9.618 3.334 33.892", "Si -9.618 3.337 36.235", "Si -7.694 4.445 37.129", "Si -7.695 2.224 33.113", "Si -5.771 3.334 33.892", "Si -5.770 3.337 36.235", "Si -3.839 4.450 37.134", "Si -9.620 5.557 33.117", "Si -7.695 0.002 33.891", "Si -7.694 0.004 36.233", "Si -5.774 1.116 37.134", "Y -5.732 3.357 39.259", "Y -9.656 3.358 39.259", "Y -7.694 6.626 39.259", "Si -3.569 4.605 41.312", "Si -0.269 4.606 41.312", "Si -7.694 4.129 41.310", "Si -9.618 5.555 41.227", "Si -5.769 5.554 41.227", "Y -5.664 3.393 43.353", "Y -9.723 3.394 43.353", "Y -7.693 6.547 43.356", "Si -3.569 4.603 45.432", "Si -0.268 4.604 45.432", "Si -7.693 4.135 45.438", "Si -9.620 5.554 45.422", "Si -5.766 5.553 45.422", "Y -5.667 3.388 47.500", "Y -9.718 3.389 47.500", "Y -7.692 6.550 47.497", "Si -3.565 4.604 49.577", "Si -0.271 4.605 49.577", "Si -7.692 4.119 49.581", "Si -9.618 5.551 49.599", "Si -5.767 5.551 49.599", "Y -5.673 3.384 51.653", "Y -9.710 3.384 51.653", "Y -7.692 6.556 51.653", "Si -3.569 4.599 53.726", "Si -0.265 4.599 53.726", "Si -7.692 4.126 53.726", "Si -9.617 5.553 53.726", "Si -5.767 5.553 53.726", "Si -9.343 1.270 45.432", "Si -6.042 1.269 45.432", "Si -1.918 0.801 45.438", "Si -3.845 2.219 45.422", "Si -11.540 2.220 45.422", "Y -11.441 0.055 47.500", "Y -3.944 0.055 47.500", "Y -1.918 3.217 47.497", "Si -9.339 1.271 49.577", "Si -6.045 1.270 49.577", "Si -1.917 0.785 49.581", "Si -3.843 2.217 49.599", "Si -11.541 2.217 49.599", "Y -11.447 0.050 51.653", "Y -3.936 0.050 51.653", "Y -1.917 3.222 51.653", "Si -9.344 1.265 53.726", "Si -6.040 1.265 53.726", "Si -1.917 0.792 53.726", "Si -3.842 2.219 53.726", "Si -11.541 2.219 53.726"], "doped": ["Si -1.926 3.339 7.907", "Si -0.001 4.450 8.667", "Si 0.000 4.450 11.022", "Si -9.624 5.561 11.810", "Si -9.624 5.561 14.167", "Si -7.699 0.004 14.953", "Si -7.699 0.004 17.311", "Si -3.851 0.005 7.907", "Si -1.926 1.116 8.667", "Si -1.925 1.116 11.022", "Si 0.000 2.227 11.810", "Si 0.000 2.227 14.167", "Si -9.624 3.338 14.954", "Si -9.623 3.339 17.312", "Si -9.625 3.339 7.907", "Si -7.700 4.450 8.666", "Si -7.700 4.450 11.022", "Si -5.775 5.561 11.809", "Si -5.774 5.561 14.167", "Si -3.850 0.004 14.953", "Si -3.849 0.004 17.311", "Si -0.001 0.005 7.907", "Si -9.625 1.116 8.667", "Si -9.625 1.116 11.022", "Si -7.700 2.227 11.810", "Si -7.699 2.228 14.167", "Si -5.774 3.338 14.954", "Si -5.774 3.339 17.312", "Si -5.775 3.339 7.907", "Si -3.850 4.450 8.666", "Si -3.850 4.450 11.022", "Si -1.925 5.561 11.810", "Si -1.925 5.561 14.167", "Si 0.000 0.004 14.953", "Si 0.001 0.004 17.311", "Si -7.700 0.005 7.907", "Si -5.776 1.116 8.667", "Si -5.775 1.116 11.022", "Si -3.850 2.227 11.810", "Si -3.850 2.228 14.167", "Si -1.925 3.338 14.954", "Si -1.924 3.339 17.312", "H -1.925 3.338 6.412", "H -3.851 0.006 6.412", "H -9.625 3.338 6.412", "H -0.001 0.005 6.412", "H -5.775 3.339 6.412", "H -7.701 0.005 6.412", "Si -5.774 1.115 18.098", "Si -5.773 1.115 20.456", "Si -3.848 2.226 21.242", "Si -3.847 2.226 23.600", "Si -1.923 3.338 24.386", "Si -1.922 3.340 26.744", "Si 0.003 4.448 27.533", "Si -11.545 4.449 29.892", "Si -9.612 5.553 30.666", "Si -7.699 4.450 18.099", "Si -7.698 4.450 20.457", "Si -5.773 5.561 21.244", "Si -5.773 5.561 23.603", "Si -3.848 0.004 24.391", "Si -3.847 0.005 26.750", "Si -1.922 1.120 27.534", "Si -1.922 1.126 29.893", "Si 0.004 2.229 30.689", "Si -1.924 1.115 18.097", "Si -1.924 1.115 20.455", "Si 0.001 2.226 21.242", "Si 0.001 2.226 23.600", "Si -9.623 3.336 24.385", "Si -9.624 3.336 26.742", "Si -7.697 4.445 27.522", "Si -7.696 4.440 29.875", "Si -5.780 5.554 30.666", "Si -3.849 4.450 18.099", "Si -3.848 4.450 20.457", "Si -1.924 5.561 21.244", "Si -1.923 5.562 23.602", "Si 0.002 0.004 24.391", "Si 0.002 0.005 26.750", "Si -9.622 1.116 27.537", "Si -9.621 1.115 29.897", "Si -7.696 2.225 30.685", "Si -9.623 1.115 18.098", "Si -9.623 1.115 20.456", "Si -7.698 2.226 21.242", "Si -7.698 2.226 23.600", "Si -5.772 3.336 24.385", "Si -5.770 3.336 26.742", "Si -3.847 4.448 27.533", "Si -3.847 4.449 29.891", "Si -1.921 5.570 30.666", "Si 0.001 4.449 18.099", "Si 0.001 4.450 20.457", "Si -9.623 5.561 21.244", "Si -9.623 5.561 23.603", "Si -7.697 0.005 24.390", "Si -7.697 0.005 26.748", "Si -5.772 1.116 27.537", "Si -5.772 1.115 29.897", "Si -3.848 2.229 30.689", "Si -5.790 5.550 33.021", "Si -3.867 6.662 33.786", "Si -4.106 6.572 36.108", "Bi -1.920 1.105 37.051", "Si -1.922 5.570 33.022", "Si 0.025 6.662 33.786", "Si -11.283 6.571 36.108", "Si -9.553 1.130 37.121", "Si -3.856 2.234 33.053", "Si -1.921 3.356 33.802", "Si -1.920 3.626 36.122", "Si 0.053 4.461 37.122", "Y -11.444 0.002 39.291", "Y -3.945 0.003 39.291", "Y -1.920 3.405 39.285", "Si -9.335 1.273 41.309", "Si -6.053 1.275 41.309", "Si -1.920 0.773 41.273", "Si -3.843 2.214 41.218", "Si -11.545 2.212 41.218", "Y -11.435 0.062 43.344", "Y -3.953 0.064 43.344", "Y -1.919 3.211 43.345", "Si -11.535 2.233 33.053", "Si -9.612 3.338 33.840", "Si -9.592 3.328 36.191", "Si -7.695 4.446 37.108", "Si -7.696 2.223 33.048", "Si -5.779 3.338 33.840", "Si -5.797 3.329 36.191", "Si -3.893 4.462 37.122", "Si -9.602 5.550 33.021", "Si -7.696 0.003 33.835", "Si -7.694 -0.019 36.187", "Si -5.835 1.130 37.121", "Y -5.750 3.347 39.258", "Y -9.638 3.346 39.258", "Y -7.694 6.620 39.256", "Si -3.601 4.600 41.319", "Si -0.236 4.598 41.319", "Si -7.693 4.092 41.310", "Si -9.594 5.546 41.241", "Si -5.794 5.548 41.241", "Y -5.662 3.389 43.352", "Y -9.724 3.387 43.352", "Y -7.693 6.543 43.360", "Si -3.563 4.606 45.426", "Si -0.273 4.604 45.426", "Si -7.692 4.132 45.439", "Si -9.622 5.549 45.422", "Si -5.763 5.550 45.423", "Y -5.665 3.388 47.500", "Y -9.719 3.387 47.499", "Y -7.692 6.552 47.496", "Si -3.562 4.606 49.576", "Si -0.273 4.605 49.576", "Si -7.692 4.117 49.580", "Si -9.618 5.551 49.598", "Si -5.766 5.551 49.599", "Y -5.673 3.384 51.653", "Y -9.710 3.384 51.653", "Y -7.692 6.556 51.653", "Si -3.569 4.599 53.726", "Si -0.265 4.599 53.726", "Si -7.692 4.126 53.726", "Si -9.617 5.553 53.726", "Si -5.767 5.553 53.726", "Si -9.350 1.264 45.431", "Si -6.037 1.266 45.431", "Si -1.919 0.802 45.431", "Si -3.843 2.223 45.421", "Si -11.542 2.222 45.421", "Y -11.443 0.054 47.498", "Y -3.942 0.054 47.498", "Y -1.918 3.217 47.496", "Si -9.337 1.271 49.576", "Si -6.047 1.271 49.576", "Si -1.918 0.783 49.580", "Si -3.843 2.217 49.599", "Si -11.541 2.216 49.599", "Y -11.447 0.050 51.653", "Y -3.936 0.050 51.653", "Y -1.917 3.222 51.653", "Si -9.344 1.265 53.726", "Si -6.040 1.265 53.726", "Si -1.917 0.792 53.726", "Si -3.842 2.219 53.726", "Si -11.541 2.219 53.726"]}, "notes_on_the_results": {"warnings": ["In r²SCAN the Fermi level of the doped cell lies at or past a band edge of Si. Carriers then limit the shift, which depends on the method's gap and the slab's thickness.", "In r²SCAN Bi lies lower inside Y₃Si₅ than on any site that was found at the interface.", "In r²SCAN the segregation energy from Y₃Si₅ changes by −0.20 eV at the lower density, so the main value isn't a lone dopant's.", "1 of the relaxed structures had rearranged the cell in a way that also lowers the clean one, and was set aside. So the clean structure isn't the lowest of its composition."]}, "run_times": ["r²SCAN relaxation in our DFT code, 26 runs (190 to 191 atoms): 125 to 410 s each on 16 vCPUs (AMD EPYC).", "search of the dopant's sites with the learned potential PET-MAD (190 atoms): 332 s on 16 vCPUs (Intel Xeon).", "r²SCAN single point in our DFT code, 26 runs (2 to 191 atoms): 3 to 577 s each on 16 vCPUs (AMD EPYC).", "HSE06 single point in our DFT code, 6 runs (190 atoms): 318 to 471 s each on 60 vCPUs (Intel Xeon).", "HSE06 single point in our DFT code, 6 runs (190 atoms): 211 to 240 s each on 32 vCPUs (AMD EPYC).", "r²SCAN relaxation in our DFT code, 4 runs (380 atoms): 235 to 415 s each on 32 vCPUs (AMD EPYC).", "r²SCAN single point in our DFT code, 4 runs (380 atoms): 298 to 440 s each on 32 vCPUs (AMD EPYC).", "r²SCAN band edges of a bulk crystal in our DFT code, 2 runs (2 atoms): 5 s each on 16 vCPUs (AMD EPYC).", "HSE06 band edges of a bulk crystal in our DFT code (2 atoms): 7 s on 16 vCPUs (AMD EPYC)."]}